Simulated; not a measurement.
{"formula": "Sr2ZnBiAs", "space_group": "P2_1/m", "property": "band gap", "method": {"name": "HSE06, without phonons or spin–orbit coupling, but for the values that name the coupling", "program": "dft", "known_error": "In our tests on 56 compounds of Tl, Pb or Bi, HSE06 without spin–orbit coupling missed the measured gap by 0.5 eV on average, and was usually too wide."}, "notes": ["The change that spin–orbit coupling makes to the gap is from HSE06 made self-consistent with it.", "In our tests on 16 gaps under 4 eV, HSE06 with the coupling was 0.2 eV narrower than measured on average, and it can be 1 eV narrower in an ionic crystal."], "structure": {"cell": {"a": 7.661, "b": 4.526, "c": 9.464, "beta": 106.24}, "sites": [["Sr", "2e", 0.1942, 0.25, 0.3977], ["Sr", "2e", 0.231, 0.25, 0.9727], ["Zn", "2e", 0.5136, 0.25, 0.7357], ["Bi", "2e", 0.6953, 0.25, 0.302], ["As", "2e", 0.8309, 0.25, 0.823]], "relaxed_in": "r²SCAN+rVV10", "starting_structure": "a calculated one from the Alexandria database"}, "values": {"band_gap_eV": 0.65, "gap_type": "direct", "valence_top_at": "Γ", "conduction_bottom_at": "Γ", "least_direct_gap_eV": 0.65, "band_gap_with_spin_orbit_eV": 0.47, "least_direct_gap_with_spin_orbit_eV": 0.47}, "ground_state": {"method": "r²SCAN+rVV10", "program": "dft", "energy_above_hull_meV_per_atom": 29, "band_gap_eV": 0.52, "band_gap_with_spin_orbit_eV": 0.4, "magnetic_order": "none"}, "notes_on_the_results": {"notes": ["The coupling changes the ground state's gap by at most a third, and on average narrows its direct gaps by under a third of the least one, so the bands are taken not to be inverted by it."]}, "run_times": {"this_property": ["HSE06 single point with band energies, 3 runs (10 atoms, bands at 6 k-points): from 12 s (12 k-points) to 21 s (50 k-points) on 16 vCPUs (AMD EPYC), summing to 52 s.", "HSE06+SOC single point (10 atoms, 30 k-points): 1.9 min on 16 vCPUs (AMD EPYC).", "Together these used 45 vCPU-minutes."]}}